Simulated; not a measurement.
{"formula": "HfRuIrAl", "space_group": "F-43m", "property": "Seebeck coefficient against doping and temperature", "of": {"carriers": "holes"}, "method": {"name": "Boltzmann equation at a constant relaxation time, on HSE06's bands with spin–orbit coupling, as our own script fitted them to its levels and r²SCAN's", "program": "The DFT code and BoltzTraP2 26.3.1", "known_error": "In our tests on five undoped semimetals at 300 K, it had the wrong sign in two, and missed the measured coefficients by 8 to 79 μV/K, while it gave another, Fe₂VAl, a false gap of about 1 eV. In later tests with the DFT code on ScAs and WSi₂, whose bands overlap by over 1 eV, it had the right signs, and missed their small coefficients by up to 7 μV/K. In our tests on 16 doped crystals with gaps under 1 eV in r²SCAN, it missed 66 measured coefficients by 20 μV/K in the median, and nine in ten by under 70."}, "notes": ["BoltzTraP2 interpolated the bands from 266 k-points that symmetry leaves distinct, and misses further points near the edges by about 2 meV.", "In an intermetallic compound of a transition metal, HSE06 can make the gap far too wide.", "The undoped values hang on the gap, and the coefficient above all on the assumption that electrons and holes have the same relaxation time. At 300 K they hold only for a perfect crystal, since a real one's defects can outnumber so few carriers. At 300 K the coefficient can be tens of μV/K off, since the sums count no state over 18 kT from the Fermi level.", "Each mass is that of one parabolic band with as many holes and the same conductivity or Seebeck coefficient. Those are of the holes alone, and count the undoped crystal's own among them.", "While one sign of carrier conducts, the coefficient depends on how the relaxation time changes with energy, and not on its length. The second set of values has scattering in proportion to the density of states, which in doped crystals missed measurements by more, nearly always falling short, and sometimes had the wrong sign.", "Doping only moves the Fermi level in the static crystal's bands, which is crude at 10²¹ per cm³. Phonon drag and polarons are left out, and whether the crystal can be so doped or so heated isn't calculated.", "The remaining notes are on the crystal's structure and ground state.", "The ground state's two gaps alone don't show whether spin–orbit coupling has inverted the bands.", "In an intermetallic compound, boride, carbide or silicide of a transition metal, the gap in r²SCAN can be too wide as well as too narrow."], "caution": "Some of these results are doubtful; see the notes after them.", "values": {"net_doping_per_cm3": [1e+18, 1e+19, 1e+20, 1e+21], "seebeck_coefficient_microvolt_per_K": {"300 K": [350, 164, 53, null], "600 K": [282, 249, 102, null], "900 K": [57, 205, 146, null]}, "seebeck_coefficient_with_scattering_by_density_of_states_microvolt_per_K": {"300 K": [302, 117, 22, null], "600 K": [353, 191, 50, null], "900 K": [261, 220, 80, null]}, "conductivity_over_relaxation_time_1e18_per_ohm_m_s": {"300 K": [0.15, 1.5, 12, null], "600 K": [0.2, 1.3, 11, null], "900 K": [1.1, 1.6, 11, null]}, "undoped_seebeck_coefficient_microvolt_per_K": {"300 K": 154, "600 K": 51, "900 K": 27}, "undoped_seebeck_coefficient_with_scattering_by_density_of_states_microvolt_per_K": {"300 K": 784, "600 K": 391, "900 K": 264}, "undoped_conductivity_over_relaxation_time_1e18_per_ohm_m_s": {"300 K": 0.00049, "600 K": 0.13, "900 K": 1.0}, "undoped_carriers_of_each_sign_per_cm3": {"300 K": 2100000000000000.0, "600 K": 6.3e+17, "900 K": 5.6e+18}, "fermi_level_below_the_valence_band_top_eV": {"300 K": [-0.04, 0.03, 0.2, null], "600 K": [-0.13, -0.01, 0.19, null], "900 K": [-0.12, -0.06, 0.16, null]}, "conductivity_mass_in_electron_masses": {"300 K": [0.19, 0.19, 0.24, null], "600 K": [0.21, 0.22, 0.25, null], "900 K": [0.23, 0.24, 0.27, null]}, "seebeck_mass_in_electron_masses": {"300 K": [0.33, 0.32, 0.38, null], "600 K": [0.34, 0.34, 0.4, null], "900 K": [0.38, 0.38, 0.42, null]}, "highest_power_factor_over_relaxation_time_1e10_W_per_m_K2_s": {"300 K": 3.9, "600 K": 12, "900 K": 28}, "doping_at_that_power_factor_per_cm3": {"300 K": 1e+19, "600 K": 6e+20, "900 K": 6e+20}, "seebeck_coefficient_at_that_power_factor_microvolt_per_K": {"300 K": 142, "600 K": 51, "900 K": 75}, "with_a_coefficient_of_at_least_100_microvolt_per_K": {"highest_power_factor_over_relaxation_time_1e10_W_per_m_K2_s": {"600 K": 12, "900 K": 25}, "doping_at_that_power_factor_per_cm3": {"600 K": 8e+19, "900 K": 3e+20}, "seebeck_coefficient_at_that_power_factor_microvolt_per_K": {"600 K": 111, "900 K": 101}}, "gap_of_these_bands_eV": 0.49}, "structure": {"cell": {"a": 6.249}, "sites": [["Hf", "4a", 0, 0, 0], ["Ru", "4c", 0.25, 0.25, 0.25], ["Ir", "4d", 0.75, 0.75, 0.75], ["Al", "4b", 0.5, 0.5, 0.5]], "relaxed_in": "r²SCAN", "starting_structure": "a calculated one from the Alexandria database"}, "ground_state": {"method": "r²SCAN", "program": "dft", "energy_above_hull_meV_per_atom": 0, "magnetic_order": "none"}, "notes_on_the_results": {"notes": ["The bands are r²SCAN's, corrected by a fit to HSE06's own levels at 48 k-points. Near the edges the fit misses a point that is left out of it by about 7 meV, on average.", "The bands have a gap of 0.49 eV, against a gap of 0.08 eV in r²SCAN with spin–orbit coupling.", "Within 0.3 eV of their top, the valence bands have maxima at Γ (one valley, shared by 2 bands).", "The undoped crystal's own electrons and holes change the coefficient by 10 μV/K or more up to 10¹⁸ per cm³ at 600 K and up to 10¹⁹ at 900 K, and the second set's often at heavier doping and lower temperature too. Those values hang on the gap, and on giving electrons and holes the same relaxation time.", "A null Seebeck coefficient at one doping is where the Fermi level would lie over 0.5 eV beyond the gap, which wasn't calculated.", "The highest power factor is sought among the dopings of 10¹⁷ to 10²¹ per cm³ that give the coefficient the carriers' own sign, and leave the Fermi level within 0.5 eV of the gap. At 600 and 900 K it is still rising at one of those limits. At 600 and 900 K its coefficient is under 100 μV/K in size, so the carriers' own conduction of heat would leave a poor thermoelectric."]}, "run_times": {"this_property": ["r²SCAN+SOC single point with band energies, 8 runs (4 atoms, 7×7×7 k-mesh): from 11 s (bands at 7 k-points) to 28 s (bands at 100 k-points) on 4 vCPUs (Intel Xeon), summing to 2.6 min.", "Gaussian-process model of a hybrid's correction to the bands, 3 runs: 1 to 2 s each on 4 vCPUs (AMD EPYC), summing to 5 s.", "HSE06+SOC single point with band energies, 2 runs (4 atoms, 5×5×5 k-mesh, light settings): 47 s (bands at 17 k-points) and 52 s (bands at 21 k-points) on 16 vCPUs (Intel Xeon).", "BoltzTraP2, band interpolation and Boltzmann transport (4 atoms, 12 bands, 266 irreducible k-points): 32 s on 4 vCPUs (AMD EPYC).", "BoltzTraP2, band interpolation and search for valleys (4 atoms, 12 bands, 266 irreducible k-points): 39 s on 4 vCPUs (AMD EPYC).", "Together these used 42 vCPU-minutes."]}}